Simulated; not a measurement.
{"formula": "AgCuVO4", "space_group": "I-4", "property": "magnetic ordering temperature, exchange couplings and magnons", "method": {"name": "r²SCAN+U (U = 3 eV on Cu and 1 eV on V) fit to collinear orders' energies, with a classical Monte Carlo", "program": "The DFT code and UppASD 6.0.2", "known_error": "Our tests had too few crystals with such spins to give its error."}, "notes": ["The couplings are from the energies of collinear orders, with the relaxed crystal held. 20 runs were made, in cells of up to 28 atoms. The k-meshes have 48 to 108 points.", "The magnons are from linear spin-wave theory without anisotropy.", "Without a U, this fit gave KCuF₃ five times its measured temperature, so with spins on Cu its temperatures may be far too high.", "The Curie–Weiss temperature is much rougher than an ordering temperature, and can have the wrong sign where couplings compete.", "A coupling's neighbours are the number of such pairs that an atom of its first site has, on average.", "With the same couplings, quantum spins S would have mean-field and Curie–Weiss temperatures (S + 1)/S times as large as these classical ones.", "With a U the couplings and magnons may still be too strong. Classical spins order too low, which can hide that in the temperature.", "The remaining notes are on the crystal's structure and ground state.", "In our tests on ten oxides and oxychlorides of divalent Cu, the gap in r²SCAN with a U missed measured ones by 0.4 eV on average, and was from 1.0 too narrow to 0.4 too wide.", "r²SCAN+U can choose the wrong magnetic order, or give one to a crystal that really has none.", "Where Cu is beyond divalent, the gap and the moments can be false: r²SCAN with a U gave both to LaCuO₃, whose films are paramagnetic metals (Wang et al., arXiv:2504.07369, 2025)."], "caution": "Some of these results are doubtful; see the notes after them.", "values": {"neel_temperature_K": 57, "mean_field_temperature_K": 73, "curie_weiss_temperature_K": -59, "model_keeps_the_order": true, "magnon_bandwidth_meV": 43, "fastest_magnon_speed_km_per_s": 16, "mean_spins_with_what_they_induce_μB": {"Cu": 1.0}, "chief_couplings": [{"pair": "Cu–Cu", "distance_Å": 5.04, "neighbours": 8, "spins": "opposed", "J_meV": -2.14}, {"pair": "Cu–Cu", "distance_Å": 5.58, "neighbours": 4, "spins": "parallel", "J_meV": 0.56}, {"pair": "Cu–Cu", "distance_Å": 7.89, "neighbours": 4, "spins": "parallel", "J_meV": -0.11}]}, "measured": ["Measured on AgCuVO4 (Pnma): Néel temperature 2.5 K (for Cu, roughly, of the Cu moments, by heat capacity, on a polycrystal)."], "structure": {"cell": {"a": 5.582, "c": 6.273}, "sites": [["Ag", "2a", 0, 0, 0], ["Cu", "2b", 0, 0, 0.5], ["V", "2c", 0, 0.5, 0.25], ["O", "8g", 0.1479, 0.2945, 0.4069]], "relaxed_in": "r²SCAN+U (U = 3 eV on Cu and 1 eV on V)", "starting_structure": "a calculated one from the Alexandria database"}, "ground_state": {"method": "r²SCAN+U", "program": "dft", "energy_above_hull_meV_per_atom": 62, "magnetic_order": "antiferromagnetic"}, "notes_on_the_results": {"notes": ["They are fitted to E = −Σ J e·e over pairs of unit vectors, so a positive J favours parallel spins. There are 7 couplings, out to 9.4 Å, which take in those of longer bonds. Of the couplings, 4 are too small to tell from none, and taken as none. The fit misses the energies by 0.20 meV per spin, where those energies span 17 meV per spin. So large a misfit could hide weak couplings that matter, so the results are rough.", "All of one atom's couplings add up to: Cu +18.9 meV. In such a sum each counts as positive where it favours this order. In the model, parallel spins lie 17 meV per spin above this order, with the structure held.", "In the model this order is stable against every small turn, so no spiral, canting or other order lies lower.", "The remaining notes are on the crystal's structure and ground state.", "Another structure of this formula, one from the Materials Project in space group Pnma, lies 53 meV per atom below the crystal."]}, "run_times": {"this_property": ["r²SCAN+U single point, 4 runs (14 atoms, 96 k-points, spin-polarised): 37 to 64 s each on 4 vCPUs, summing to 3.2 min.", "r²SCAN+U single point, 16 runs (spin-polarised): from 22 s (14 atoms, 108 k-points) to 68 s (28 atoms, 54 k-points) on 16 vCPUs, summing to 8.9 min.", "UppASD, classical Heisenberg Monte Carlo temperature scan with the model's ground state and spin waves (2 spins and 16 couplings per cell, supercells of some thousands of spins): 19 s on 16 vCPUs (AMD EPYC).", "Together these used 2.7 vCPU-hours."]}}